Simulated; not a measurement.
{"conductor": "Zr (hcp)", "boundary": "(31-42) twin boundary", "disorientation_deg": 43, "series": ["The resistance of grain boundaries in Zr (hcp): twins by 180° about the boundary's normal", "The resistance of the (31-42) twin boundary in hcp conductors"], "method": "Landauer transmission at zero bias between two semi-infinite perfect crystals, from plane-wave PAW DFT in our DFT code, in r²SCAN, PBEsol and LAK (the meta-GGA of Lebeda, Aschebrock and Kümmel), all on one structure. The junction's potential comes from a slab of 293 atoms, with about 15 Å or more of each crystal, k-points that span 38 Å or more, a Gaussian smearing of 0.1 eV and no search for lower electronic states. Each crystal's potential comes from a bulk run of its own. The plane waves fade out smoothly around 300 eV in r²SCAN, 300 eV in PBEsol and 570 eV in LAK. The conductance per area, G, is averaged over the electrons' energies at 300 K, with the atoms at rest, and is summed over 306 inequivalent k-points in r²SCAN, which the program refined. With G₁ and G₂ the perfect crystals' ballistic conductances, the specific resistance is 1/G − (1/G₁ + 1/G₂)/2, a formula that takes the arriving electrons' directions to be randomised. 1 fΩ m² is 10⁻¹⁵ Ω m². In r²SCAN, PBEsol and LAK we left out the program's second self-consistent run, at 300 K and on refined k-points.", "structure_found_by": "The clean boundary is flat, ordered and at 0 K. 1,075 trials on interatomic potentials, ranked by the learned potential PET-MAD, proposed its forms. r²SCAN relaxed the best in a periodic bicrystal, whose boundaries are about 13 Å apart, and this is the lowest that ended soundly, or the simplest that ties with it. It was then set between two perfect crystals at r²SCAN's lattice, which were held at the offset of that bicrystal's grains, and r²SCAN relaxed the 25 Å between them again, in a slab with about 7 Å or more of each.", "tests": "On 15 ordered grain boundaries in 11 conductors, 25 Å of each crystal in the slab changed the resistance by at most 0.5%. Relaxing a region about 10 Å thicker around each of those boundaries changed its resistance by at most 2%. As a second code, SIESTA with TBtrans repeated 200 of our smaller ordered boundaries in PBEsol, on the same structures and by the same formula. Of those, 95 had a guest, and 183 were drawn at random. It gave no result on 2 more. Our DFT code's whole resistance differed from SIESTA's by a median 1.3%, and by at most 20%.", "lab_check": "This method missed its lab check. As a share of what measured polycrystals show for each boundary crossed, which is itself uncertain by up to twofold, the median resistance of clean coincidence boundaries was about 90% in Al, 20% in Cu and 20% in Ni. Against less certain measurements it was about 50% in Au and 80% in Mo. Aluminium's coherent twin resisted 9 times as much as in its one measurement, in each of two programs. Earlier studies by this method missed too, as real boundaries in bulk metals resisted more than the calculated ones.", "doubts": ["Some of these results are doubtful; see the notes after them."], "results": {"r²SCAN": {"specific_resistance_fOhm_m2": 3.02, "conductance_per_fOhm_m2": 0.1979, "perfect_crystal's_ballistic_conductance_per_fOhm_m2": 0.492, "percent_of_channels_reflected": 59.8, "program's_estimate_of_the_k_sum's_error_in_the_conductance_percent": 0.7}, "PBEsol": {"specific_resistance_fOhm_m2": 2.89, "conductance_per_fOhm_m2": 0.2083, "perfect_crystal's_ballistic_conductance_per_fOhm_m2": 0.524, "percent_of_channels_reflected": 60.3, "program's_estimate_of_the_k_sum's_error_in_the_conductance_percent": 0.8}, "LAK": {"specific_resistance_fOhm_m2": 3.26, "conductance_per_fOhm_m2": 0.1869, "perfect_crystal's_ballistic_conductance_per_fOhm_m2": 0.477, "percent_of_channels_reflected": 60.8, "program's_estimate_of_the_k_sum's_error_in_the_conductance_percent": 0.7}}, "range_across_methods_as_percent_of_their_mean": 11.8, "resistivity_that_one_such_boundary_across_a_line_every_10_nm_would_add_uOhm_cm": {"r²SCAN": 30.2, "PBEsol": 28.9, "LAK": 32.6}, "copper_calculated_likewise": {"boundary": "Σ5 (210)[001] symmetric tilt boundary", "specific_resistance_fOhm_m2": {"r²SCAN": 0.142, "PBEsol": 0.14, "LAK": 0.146}, "this_boundary's_over_that": {"r²SCAN": 21, "PBEsol": 21, "LAK": 22}}, "the_boundary": {"about": "In r²SCAN, for the clean boundary in the periodic bicrystal. A bond joins atoms within 3.9 Å. An atom is disturbed if its neighbours lie, as a root mean square, over a tenth of the shortest bond from their places in either grain. The grains are distorted even in their middles, so the bicrystal's two boundaries interact. ", "lattice_constants_A": [3.245, 3.245, 5.154], "energy_J_m2": 0.632, "excess_volume_A3_per_A2": 0.09, "repeat's_area_A2": 126.0, "the_boundary's_plane_is": "no mirror or glide plane", "disturbed_atoms_per_nm2": 31.7, "net_bonds_missing_per_nm2": 6.3, "shortest_distances_A": {"bicrystal": {"Zr–Zr": 2.8}, "bulk": {"Zr–Zr": 3.19}}}, "its_electrons": {"method": "r²SCAN", "percent_reflected_at_0.15_eV_below_the_Fermi_level_at_it_and_0.15_eV_above": [58, 59, 64]}, "structure": {"repeat_in_the_plane_A": [[15.2519, 0.0, 0.0], [-0.6593, 8.2614, 0.0]], "lower_crystal": {"fills_the_heights_below_A": 0.592, "vectors_A": [[7.626, 0.0, 0.0], [-0.6593, 8.2614, 0.0], [-2.0713, 2.384, 0.7461]], "atoms_A": [["Zr", 1.584, 6.937, 6.312], ["Zr", 4.706, 7.52, 6.063]]}, "atoms_between_A": [["Zr", 2.639, 7.357, 0.827], ["Zr", 10.256, 7.355, 0.832], ["Zr", -0.497, 6.765, 1.079], ["Zr", 7.135, 6.773, 1.079], ["Zr", 1.222, 1.459, 1.57], ["Zr", 8.847, 1.465, 1.595], ["Zr", 13.342, 0.886, 1.837], ["Zr", 5.731, 0.892, 1.837], ["Zr", 14.396, 3.846, 2.32], ["Zr", 6.784, 3.866, 2.342], ["Zr", 11.267, 3.276, 2.585], ["Zr", 3.661, 3.268, 2.569], ["Zr", 12.324, 6.231, 3.072], ["Zr", 4.728, 6.244, 3.074], ["Zr", 9.202, 5.678, 3.338], ["Zr", 1.585, 5.669, 3.296], ["Zr", 10.91, 0.367, 3.84], ["Zr", 3.301, 0.358, 3.819], ["Zr", 7.149, 8.032, 4.107], ["Zr", -0.503, 8.042, 4.066], ["Zr", 8.857, 2.769, 4.592], ["Zr", 1.231, 2.763, 4.526], ["Zr", 5.748, 2.183, 4.798], ["Zr", 13.34, 2.178, 4.822], ["Zr", 6.785, 5.107, 5.385], ["Zr", 14.399, 5.113, 5.293], ["Zr", 3.666, 4.58, 5.525], ["Zr", 11.272, 4.547, 5.594], ["Zr", 4.719, 7.581, 6.075], ["Zr", 12.309, 7.518, 6.049], ["Zr", 1.59, 6.932, 6.281], ["Zr", 9.209, 6.899, 6.337], ["Zr", 3.32, 1.682, 6.735], ["Zr", 10.925, 1.639, 6.809], ["Zr", 0.17, 1.089, 6.994], ["Zr", 7.818, 1.061, 7.099], ["Zr", 1.183, 3.985, 7.502], ["Zr", 8.817, 3.957, 7.656], ["Zr", 13.322, 3.406, 7.853], ["Zr", 5.743, 3.281, 7.913], ["Zr", 14.401, 6.425, 8.161], ["Zr", 6.813, 6.406, 8.262], ["Zr", 3.708, 5.758, 8.372], ["Zr", 11.273, 5.814, 8.572], ["Zr", 13.038, 0.39, 9.031], ["Zr", 2.23, 0.088, 9.134], ["Zr", 5.428, 0.247, 9.228], ["Zr", 9.892, 0.012, 9.308], ["Zr", 3.17, 3.052, 9.8], ["Zr", 10.892, 3.062, 9.905], ["Zr", 0.229, 2.376, 10.113], ["Zr", 1.312, 5.515, 10.271], ["Zr", 7.85, 2.244, 10.283], ["Zr", 8.752, 5.325, 10.537], ["Zr", 5.606, 4.832, 10.558], ["Zr", 13.438, 4.752, 10.678], ["Zr", 14.401, 7.505, 11.259], ["Zr", 6.817, 7.529, 11.576], ["Zr", 13.073, 1.5, 11.632], ["Zr", 5.264, 1.72, 11.654], ["Zr", 11.158, 6.664, 11.85], ["Zr", 2.291, 0.856, 11.998], ["Zr", 3.643, 6.682, 12.008], ["Zr", 10.063, 0.963, 12.131], ["Zr", 0.376, 4.32, 12.719], ["Zr", 3.259, 3.583, 12.989], ["Zr", 9.813, 3.886, 13.105], ["Zr", 6.418, 4.135, 13.165], ["Zr", 12.817, 3.54, 13.585], ["Zr", 7.605, 1.389, 13.978], ["Zr", -0.077, 1.388, 13.969], ["Zr", 4.345, 0.726, 14.121], ["Zr", 13.488, 6.502, 14.126], ["Zr", 12.121, 0.536, 14.227], ["Zr", 8.81, 7.001, 14.299], ["Zr", 1.285, 7.078, 14.417], ["Zr", 5.648, 6.691, 14.59], ["Zr", 0.129, 4.354, 15.514], ["Zr", 8.024, 4.311, 15.525], ["Zr", 11.028, 5.131, 15.595], ["Zr", 3.276, 5.032, 15.593], ["Zr", 10.021, 1.981, 15.845], ["Zr", 2.277, 1.856, 15.937], ["Zr", 5.426, 2.734, 16.102], ["Zr", 13.048, 2.468, 16.493], ["Zr", 15.034, 0.013, 16.781], ["Zr", 3.674, 7.929, 16.883], ["Zr", 7.543, 0.238, 16.921], ["Zr", 11.191, 7.904, 16.977], ["Zr", 13.391, 5.425, 17.614], ["Zr", 5.746, 5.538, 17.539], ["Zr", 1.244, 6.101, 17.775], ["Zr", 8.853, 6.143, 17.832], ["Zr", 0.261, 3.034, 18.296], ["Zr", 7.773, 3.126, 18.292], ["Zr", 10.887, 3.682, 18.492], ["Zr", 3.341, 3.65, 18.433], ["Zr", 2.232, 0.723, 19.021], ["Zr", 9.917, 0.767, 19.074], ["Zr", 5.391, 1.336, 19.241], ["Zr", 13.089, 1.293, 19.34], ["Zr", 11.302, 6.575, 19.802], ["Zr", 3.65, 6.585, 19.784], ["Zr", 14.426, 7.205, 19.995], ["Zr", 6.778, 7.233, 19.974], ["Zr", 13.363, 4.23, 20.51], ["Zr", 5.74, 4.241, 20.515], ["Zr", 1.249, 4.799, 20.738], ["Zr", 8.869, 4.812, 20.759], ["Zr", 0.207, 1.846, 21.326], ["Zr", 7.802, 1.862, 21.266], ["Zr", 3.321, 2.446, 21.47], ["Zr", 10.944, 2.439, 21.526], ["Zr", 1.609, 7.712, 22.01], ["Zr", 9.199, 7.724, 22.011], ["Zr", 5.391, 0.055, 22.232], ["Zr", 13.003, 0.022, 22.263], ["Zr", 3.669, 5.354, 22.763], ["Zr", 11.291, 5.335, 22.786], ["Zr", 6.79, 5.924, 23.0], ["Zr", 14.43, 5.909, 22.989], ["Zr", 5.728, 2.958, 23.506], ["Zr", 13.372, 2.944, 23.506], ["Zr", 8.855, 3.531, 23.752], ["Zr", 1.252, 3.534, 23.756], ["Zr", 7.808, 0.572, 24.255], ["Zr", 0.18, 0.559, 24.261], ["Zr", 10.939, 1.143, 24.504], ["Zr", 3.305, 1.146, 24.49], ["Zr", 9.218, 6.447, 25.002], ["Zr", 1.59, 6.447, 25.008], ["Zr", 12.35, 7.029, 25.26], ["Zr", 4.717, 7.038, 25.246]], "upper_crystal": {"fills_the_heights_above_A": 25.493, "vectors_A": [[-7.626, 0.0, 0.0], [0.6593, -8.2614, 0.0], [2.0713, -2.384, 0.7461]], "atoms_A": [["Zr", 13.009, 1.324, 19.276], ["Zr", 9.886, 0.742, 19.027]]}}, "notes_on_the_results": {"doubts": ["The bicrystal in which it was searched was distorted even in its grains' middles, so thicker grains may have another form."]}, "run_times": ["r²SCAN relaxation between two leads, in our DFT code (209 atoms): 705 s on 32 vCPUs (AMD EPYC).", "r²SCAN transmission in our DFT code (293 atoms): 606 s on one H100.", "PBEsol transmission in our DFT code (293 atoms): 613 s on one H100.", "LAK transmission in our DFT code (293 atoms): 3,138 s on one H100."]}